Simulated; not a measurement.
{"formula": "Sr(BF4)2", "space_group": "C2/m", "property": "band gap", "method": {"name": "HSE06, without phonons or spin–orbit coupling, but for the values that name the coupling", "program": "dft"}, "notes": ["HSE06's band edges were sought on its k-mesh, at points where the ground state's bands lie at or near their edges, and where its own levels pointed to a narrower gap. So a place that symmetry doesn't fix is usually taken from those bands, and is only rough.", "Coordinates of k are in the reciprocal axes of the conventional cell."], "structure": {"cell": {"a": 9.487, "b": 4.939, "c": 6.065, "beta": 113.68}, "sites": [["Sr", "2a", 0, 0, 0], ["B", "4i", 0.2058, 0, 0.6929], ["F", "4i", 0.1613, 0, 0.4442], ["F", "4i", 0.3679, 0, 0.8102], ["F", "8j", 0.148, 0.2278, 0.7658]], "relaxed_in": "r²SCAN", "starting_structure": "a calculated one from the Alexandria database"}, "values": {"band_gap_eV": 10.81, "gap_type": "indirect", "valence_top_at": "near k = (0.2, 0, −0.36)", "conduction_bottom_at": "Γ", "least_direct_gap_eV": 10.88, "least_direct_gap_at": "Γ", "band_gap_with_spin_orbit_eV": 10.81}, "ground_state": {"method": "r²SCAN", "program": "dft", "energy_above_hull_meV_per_atom": 28, "band_gap_eV": 9.39, "magnetic_order": "none"}, "notes_on_the_results": {"notes": ["Spin–orbit coupling doesn't change the gap in r²SCAN on this structure, and so is taken not to change HSE06's.", "The remaining notes are on the crystal's structure and ground state.", "The crystal lies 28 meV per atom above another structure of this formula, in space group Pbca."], "on_the_method": {"known_error": "In our tests on 19 halides to which it gave over 6 eV, HSE06 was 2 eV narrower than the measured gap on average."}}, "run_times": {"this_property": ["HSE06 single point with band energies (11 atoms, 45 k-points, bands at 6 k-points): 10 s on 16 vCPUs (AMD EPYC).", "r²SCAN+SOC single point with band energies (11 atoms, 72 k-points, with a search for the band edges over many further k-points): 6 s on 16 vCPUs (AMD EPYC).", "Together these used 4.3 vCPU-minutes.", "Of these, the runs added for a study of the band edges with spin–orbit coupling (methods run: r²SCAN+SOC) used 96 vCPU-seconds.", "A calculation may also rest on runs that weren't added for it."]}}